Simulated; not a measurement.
{"formula": "MgNi3C", "space_group": "Pm-3m", "property": "relaxed structure and ground state", "method": {"name": "BEEF-vdW", "program": "VASP 6.6.1", "in_general": "The crystal is relaxed with density functional theory in VASP, a plane-wave PAW code, using BEEF-vdW, a nonlocal van der Waals functional that was trained on molecules, solids and surfaces, with spin. DFT starts from a learned potential's guess (PET-MAD or PET-OMat) where that lies near the starting structure, and from the starting structure too where the guess goes far. A few collinear magnetic orders are tried wherever a moment survives, and the relaxation keeps the starting symmetry unless such an order lowers it. All this is at 0 K, for perfectly ordered crystals, without zero-point energy, spin–orbit coupling or a Hubbard U. VASP gives the energies, forces and stresses, and our own optimiser moves the atoms and the cell, with the stress corrected for the finite cutoff."}, "values": {"volume_Å3_per_atom": 11.33, "density_g_per_cm3": 6.23, "formation_energy_eV_per_atom": -0.101, "band_gap_eV": 0.0, "magnetic_order": "none"}, "structure": {"cell": {"a": 3.84}, "sites": [["Mg", "1a", 0, 0, 0], ["Ni", "3c", 0, 0.5, 0.5], ["C", "1b", 0.5, 0.5, 0.5]], "relaxed_in": "BEEF-vdW", "starting_structure": "a calculated one from the Materials Project", "before_relaxation": {"space_group": "Pm-3m", "cell": {"a": 3.784}, "sites": [["Mg", "1a", 0, 0, 0], ["Ni", "3c", 0, 0.5, 0.5], ["C", "1b", 0.5, 0.5, 0.5]]}}, "notes_on_the_results": {"notes": ["Relaxed MgNi₃C: space group Pm-3m, 5 atoms in the primitive cell, 11.33 Å³ per atom, 6.23 g/cm³", "Neighbours: Mg has 12 Ni at 2.72 Å [cuboctahedron]. Ni has 2 C at 1.92 Å (180° apart), 4 Mg at 2.72 Å and 8 Ni at 2.72 Å. C has 6 Ni at 1.92 Å [CNi₆ octahedron]. The shortest Mg–Mg distance is 3.84 Å.", "Formation energy: −0.101 eV per atom, from hcp Mg (space group P6_3/mmc), ferromagnetic fcc Ni (space group Fm-3m) and graphite (space group P6_3/mmc).", "Magnetism: no moments. Weak ones appear on a coarse mesh of k-points, but not on the finest.", "Band gap (BEEF-vdW): none, so it is a metal. The density of states at the Fermi level, averaged over about 0.1 eV, is 1.05 per eV per atom."]}, "run_times": {"this_calculation": ["VASP, BEEF-vdW single point, 12 runs: from 23 s (5 atoms, 864 k-points) to 2.6 min (10 atoms, 6×6×6 k-mesh, spin-polarised, light settings) on 16 vCPUs, summing to 14 min.", "The learned potential PET-OMat, finite-difference Hessian to precondition DFT's relaxation (5 atoms): 10 s on 4 vCPUs (AMD EPYC).", "VASP, BEEF-vdW relaxation (5 atoms, 500 k-points, spin-polarised, 3 steps): 2.4 min on 16 vCPUs (AMD EPYC).", "VASP, BEEF-vdW single point with band energies (5 atoms, 686 k-points, bands at 85 k-points): 41 s on 16 vCPUs (Intel Xeon).", "Together these used 4.6 vCPU-hours."]}}